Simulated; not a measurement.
{"formula": "Ba3Cr2PuO9", "space_group": "P-3m1", "property": "orbital make-up of the electronic states", "method": {"name": "r²SCAN+U (U = 1 eV on Cr and 1 eV on Pu), with Löwdin's projections of the states", "program": "dft", "known_error": "We haven't tested it with a U on an f shell, and without a U another choice of orbitals often changes a share by 10 to 60% of itself, and typically moves a centre by 0.1 eV, or by 0.3 for an early metal's d and 0.7 for a metal's p."}, "notes": ["The DFT code projects the states on free atoms' orbitals, made orthogonal by Löwdin's method, and our own script averages over energy, so counts and shares are approximate.", "A shell's centre is the mean energy of the middle 80% of its filled states, over all its element's atoms, and its marks are the means around their 10% and 90% points. Its count includes its share of the bonds, so a formally empty shell has one too.", "What a shell has below the lowest energy that is counted, as in the 2s bands of N, O and F, is left out, so its count can be short.", "Energies are from the valence-band top, and states are counted down to −12 eV, or −17 for Ba 5p. A shell may have gaps between its marks, so its centre is a mean and needn't be a level. Weight in a distant band can pull a mark far out, and the centre too.", "The U lowers the filled states of the shell that it acts on and raises the empty ones, so these figures depend on its size.", "In reality the 5f states of Pu are much changed by spin–orbit coupling and by correlation, which are left out, so their figures are only a rough guide.", "The shares of the highest filled and the lowest empty state are means over any states that are degenerate with them. Those within 0.3 eV can differ, since a flatter band nearby can outweigh that state.", "The rest of the states lies in shells that aren't named, such as most elements' outer s, or in no orbital, as between the atoms. Most metals' empty p shells aren't projected on, so their neighbours' counts and shares take in part of that weight.", "The empty d shell of Ba is projected on for the shares, and not for the counts.", "The d shells of Ba and Pu are wide enough to take in part of the neighbours' states, so their weight in the filled states can be too high.", "These states are calculated without spin–orbit coupling, which would split Ba 5p.", "The remaining notes are on the crystal's structure and ground state.", "In our tests on oxides, the gap in r²SCAN with a U missed measured ones by 0.5 eV on average, and was about as often too wide as too narrow.", "With spin–orbit coupling a gap in r²SCAN+U is usually too narrow, so it needn't be nearer the real one than the gap without.", "r²SCAN+U can choose the wrong magnetic order, or give one to a crystal that really has none."], "caution": "The crystal's structure or ground state is in some doubt; see the notes after the results.", "values": {"filled_shells": {"Ba 5p": {"electrons_per_atom": 5.9, "centre_eV": -11.08, "lower_mark_eV": -11.4, "upper_mark_eV": -9.4}, "Cr 3d": {"electrons_per_atom": 4.1, "centre_eV": -2.36, "lower_mark_eV": -4.4, "upper_mark_eV": -0.2}, "Pu 6d": {"electrons_per_atom": 1.8, "centre_eV": -4.22, "lower_mark_eV": -9.0, "upper_mark_eV": -2.7}, "Pu 5f": {"electrons_per_atom": 4.8, "centre_eV": -2.61, "lower_mark_eV": -4.0, "upper_mark_eV": -0.8}, "O 2p": {"electrons_per_atom": 5.0, "centre_eV": -2.85, "lower_mark_eV": -4.7, "upper_mark_eV": -1.0}}, "shares_within_0.3_eV_of_the_valence_band_top_percent": {"Cr 3d": 46, "O 2p": 43, "Pu 5f": 5, "Ba 5d": 3, "the rest": 3}, "shares_within_0.3_eV_of_the_conduction_band_bottom_percent": {"Pu 5f": 65, "O 2p": 24, "Cr 3d": 6, "Ba 5d": 2, "the rest": 3}, "shares_of_the_highest_filled_state_percent": {"O 2p": 45, "Cr 3d": 40, "Pu 5f": 8, "Ba 5d": 4, "the rest": 3}, "shares_of_the_lowest_empty_state_percent": {"Pu 5f": 64, "O 2p": 22, "Cr 3d": 8, "Ba 5d": 3, "the rest": 3}}, "structure": {"cell": {"a": 5.738, "c": 7.124}, "sites": [["Ba", "1a", 0, 0, 0], ["Ba", "2d", "1/3", "2/3", 0.3127], ["Cr", "2d", "1/3", "2/3", 0.8488], ["Pu", "1b", 0, 0, 0.5], ["O", "3e", 0.5, 0, 0], ["O", "6i", 0.1698, 0.8302, 0.6708]], "relaxed_in": "r²SCAN+U (U = 1 eV on Cr and 1 eV on Pu)", "starting_structure": "a calculated one from the Alexandria database"}, "ground_state": {"method": "r²SCAN+U", "program": "dft", "energy_above_hull_meV_per_atom": 62, "magnetic_order": "antiferromagnetic"}, "notes_on_the_results": {"notes": ["The highest energy at which Ba 5p holds most of the states is −10.69 eV, and the next band begins 5.20 eV above that.", "The remaining notes are on the crystal's structure and ground state.", "The ground state's moments on plutonium are the spins alone, without the orbital moments that spin–orbit coupling brings. The real moments on plutonium, and their order, may be quite different, or they may vanish.", "The electrons with a U may settle in several states, and this is the lowest that a search found in this cell."]}, "run_times": {"this_property": ["r²SCAN+U single point with density of states, 2 runs (30 atoms, 108 k-points, 484-point k-mesh for the density of states, spin-polarised): 80 to 96 s each on 16 vCPUs (Intel Xeon).", "Of these, the runs added for the analysis of the shells (methods run: r²SCAN+U) used 26 vCPU-minutes.", "Of these, the runs added for the analysis of the band edges (methods run: r²SCAN+U) used 21 vCPU-minutes.", "A calculation may also rest on runs that weren't added for it."]}}